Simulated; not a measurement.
{"material": "amorphous SiO₂/largely crystalline HfO₂ with an oxide layer of 75% Na and 25% Ta", "family": "dipole layers between amorphous silica and largely crystalline hafnia", "design": {"dopant": "Na", "codopant": "Ta", "share": 25}, "added_cations_1e14_per_cm2": {"Na": 5.44, "Ta": 1.81}, "method": "Learned potentials made this structure. NEP89 quenched the two films, and PET-MAD relaxed them, and then, with every mass set to 25 u, melted the middle of the stack at 5000 K, held it at 3200 K for 4.5 ps, cooled it to 1400 K in 9 ps and then to 100 K, and relaxed it. r²SCAN at 500 eV (PAW, Γ point, dipole correction) then relaxed it for up to 12 steps, towards 0.12 eV/Å. Atoms tagged 0 stayed where the potentials put them, and those tagged 2 moved as one body. The undoped stacks' and crystalline oxides' values were calculated beforehand in the DFT code, with the same PAW files. A threshold shift is the vacuum step of a blank, which is the same stack with a layer of HfO₂, less this stack's.", "check_against_measurements": "This method missed its check: for six elements, differences between mean shifts were 0.32 V off, where 0.25 was allowed and predicting no change gives 0.44. That supports a large change's direction, and not its size. The other quantities are unchecked. No measured shift was compared for Na.", "limits": "There is no silicon channel, gate metal or fixed charge, and the layer was put at the interface by hand. The potentials have no explicit long-range electrostatics. PET-MAD's energies favour large dipoles more than r²SCAN's do, so it probably exaggerates differences between layers. The slab's free faces can set its gap. The melt's height is fixed by an assumed volume for each oxide, which the added thickness mostly repeats.", "note": "This is one small glass. Its step scatters from glass to glass by 0.6 to 1.2 V, depending on the layer, so only the mean of many is a prediction. A state's shares are as the DFT code divides it among the atoms, and another division would give other shares.", "zero_of_the_shifts": "The blank only adds HfO₂ to HfO₂, which should shift nothing, yet its vacuum step lies 0.26 ± 0.05 V from that of the stack with no layer, for an unknown cause. So the zero of these shifts is unsure by about that much, and those from the blank were mostly more negative than the measured ones.", "threshold_shift_of_all_cells_V": {"mean": -1.334, "standard_error": 0.088, "cells": 127, "mean_from_the_stack_with_no_layer": -1.066}, "r2SCAN": {"vacuum_step_hafnia_less_silica_eV": 0.34, "slab_gap_eV": 3.567, "highest_filled_state_shares": {"O": 0.94, "Si": 0.0, "Hf": 0.03, "Na": 0.02, "Ta": 0.01}, "lowest_empty_state_shares": {"O": 0.66, "Si": 0.17, "Hf": 0.01, "Na": 0.15, "Ta": 0.0}, "threshold_shift_V": -1.088, "largest_force_left_eV_per_angstrom": 0.086, "dopants": {"Na": {"effective_coordination_number": 3.81, "oxygen_bond_angstrom": 2.366, "share_of_its_oxygens_on_Si": 0.47, "share_of_its_oxygens_on_Hf": 0.53}, "Ta": {"effective_coordination_number": 4.82, "oxygen_bond_angstrom": 1.935, "share_of_its_oxygens_on_Si": 0.1, "share_of_its_oxygens_on_Hf": 0.8}}, "Si_O_Si_bridges": 46, "oxygens_on_one_Si": 4, "O_O_bonds": 0}, "structure_from_the_learned_potentials": {"cell_angstrom": [10.5, 10.5, 28.0], "elements": "O Si Si O Si Si O O O O O O O O Si Si O Si O O Si O Si O O O O O O O O O Si Si Si Si O Si O O O O O O O O O Si Si Si O O Si O Si Si Si O O Si O Si O O O O O O O O Si O O O O Hf O Hf Hf O O Hf O O Hf O O O O O O O O O Hf O O O O Hf Hf O Hf Hf Hf O O Hf O Hf O O Hf Hf Hf O Hf O Hf Hf O Hf O O O O O O O O O O O O Hf O O Hf O O Hf Hf O O Na O O Na Na Na Ta Na O Na Ta O O O O O", "tags": "0011110101001001111010101000011110000011100111111000010001011110000010012121122121112112222211121212122112222122222112121111111221211112222112121111111111111111", "positions_angstrom": [[3.792, 8.636, 7.431], [7.759, 6.128, 5.698], [9.716, 1.045, 9.162], [4.883, 9.521, 11.967], [10.466, 8.748, 8.657], [1.382, 8.835, 11.472], [2.529, 9.743, 5.502], [3.916, 5.245, 9.559], [0.84, 8.974, 7.305], [9.725, 7.312, 8.775], [9.82, 1.981, 7.833], [0.315, 0.647, 5.813], [0.91, 8.855, 9.943], [5.934, 2.507, 5.407], [5.158, 8.145, 8.172], [4.768, 0.311, 10.982], [8.119, 3.395, 11.595], [3.184, 1.22, 8.834], [4.458, 1.703, 11.797], [5.305, 6.587, 7.79], [0.87, 1.301, 11.655], [7.894, 6.068, 7.309], [5.232, 5.248, 11.977], [7.062, 10.428, 5.361], [6.56, 3.053, 9.43], [6.581, 5.103, 5.249], [7.075, 1.338, 7.559], [5.059, 8.904, 5.124], [7.426, 7.683, 5.289], [5.01, 8.268, 9.772], [2.796, 8.072, 11.434], [6.054, 0.549, 10.04], [7.452, 4.108, 10.3], [0.003, 4.905, 5.836], [1.467, 10.311, 6.586], [2.9, 5.617, 5.631], [6.392, 8.9, 7.429], [5.436, 4.038, 5.715], [3.916, 4.224, 11.894], [4.907, 6.846, 12.111], [8.561, 1.343, 10.233], [0.161, 3.307, 5.683], [8.515, 2.015, 5.51], [6.39, 5.179, 10.852], [1.474, 10.35, 12.105], [0.598, 1.26, 10.038], [2.995, 2.629, 9.7], [8.453, 1.801, 11.828], [6.105, 1.625, 8.8], [7.073, 1.446, 5.941], [10.377, 5.223, 7.435], [4.625, 1.343, 8.139], [3.629, 8.592, 5.795], [8.662, 4.888, 9.485], [6.535, 8.962, 5.79], [9.963, 1.967, 6.213], [4.356, 5.309, 8.054], [1.944, 2.472, 12.039], [9.2, 5.596, 5.115], [3.357, 2.836, 11.302], [3.424, 0.114, 10.027], [4.39, 8.101, 11.255], [9.463, 10.012, 8.697], [1.372, 5.433, 5.163], [4.016, 4.548, 5.044], [2.956, 5.472, 7.256], [5.168, 4.098, 7.33], [2.117, 0.875, 7.66], [9.995, 1.631, 12.414], [3.246, 7.139, 5.223], [9.157, 5.873, 8.288], [7.474, 1.09, 12.823], [4.286, 7.453, 22.956], [0.409, 3.35, 15.592], [0.788, 10.267, 22.912], [5.882, 9.965, 17.908], [4.701, 3.21, 15.52], [0.788, 3.647, 21.422], [4.288, 8.899, 21.434], [7.528, 3.906, 19.358], [6.04, 5.062, 20.94], [2.675, 4.874, 18.873], [4.336, 6.17, 18.896], [4.386, 6.263, 15.808], [4.287, 3.646, 21.424], [0.376, 8.004, 12.399], [7.697, 3.643, 15.563], [6.04, 10.312, 20.95], [0.787, 5.012, 22.897], [7.785, 10.266, 22.911], [7.79, 5.014, 22.897], [2.538, 5.061, 20.941], [4.229, 3.588, 19.293], [6.102, 7.567, 17.842], [2.546, 10.226, 18.843], [7.785, 2.209, 22.952], [8.161, 6.6, 18.537], [7.785, 7.453, 22.955], [9.579, 8.956, 17.299], [6.037, 6.309, 22.527], [9.55, 10.314, 18.816], [4.286, 2.207, 22.955], [0.788, 8.9, 21.437], [9.432, 4.672, 15.521], [7.745, 3.023, 17.636], [2.538, 2.532, 21.139], [9.538, 7.786, 21.145], [7.788, 8.9, 21.436], [9.536, 10.312, 20.955], [4.061, 7.53, 17.342], [6.037, 7.786, 21.144], [2.537, 10.313, 20.952], [9.537, 6.307, 22.527], [9.536, 1.065, 22.536], [2.537, 6.308, 22.527], [0.747, 9.0, 19.248], [6.374, 5.706, 18.997], [0.788, 2.209, 22.951], [0.524, 2.822, 17.611], [6.037, 1.061, 22.534], [8.66, 8.439, 14.272], [0.764, 7.844, 17.227], [6.006, 4.394, 17.451], [1.011, 0.968, 18.35], [0.948, 3.838, 19.291], [9.454, 4.153, 17.489], [3.866, 0.849, 17.853], [9.536, 2.534, 21.141], [4.292, 10.265, 22.908], [4.762, 9.198, 16.368], [4.288, 5.012, 22.897], [2.048, 6.378, 17.663], [9.808, 6.661, 16.218], [6.3, 1.528, 17.603], [5.84, 4.954, 15.414], [9.538, 5.061, 20.939], [6.036, 2.533, 21.14], [7.786, 3.648, 21.422], [2.538, 7.787, 21.144], [2.551, 3.467, 17.307], [4.508, 2.689, 17.473], [2.537, 1.063, 22.534], [7.246, 9.399, 16.467], [0.788, 7.453, 22.956], [6.16, 8.321, 14.538], [2.421, 8.957, 17.266], [9.15, 1.556, 17.828], [5.906, 2.434, 13.593], [2.541, 4.079, 15.07], [8.368, 0.149, 14.721], [10.184, 7.501, 14.117], [2.851, 9.842, 15.258], [4.301, 9.079, 19.17], [1.753, 4.928, 9.148], [7.971, 7.673, 16.987], [7.295, 6.421, 15.691], [7.714, 9.558, 19.124], [5.846, 4.823, 13.408], [1.08, 8.235, 15.204], [9.954, 5.661, 13.812]]}, "structure_after_r2SCAN": {"cell_angstrom": [10.5, 10.5, 28.0], "elements": "O Si Si O Si Si O O O O O O O O Si Si O Si O O Si O Si O O O O O O O O O Si Si Si Si O Si O O O O O O O O O Si Si Si O O Si O Si Si Si O O Si O Si O O O O O O O O Si O O O O Hf O Hf Hf O O Hf O O Hf O O O O O O O O O Hf O O O O Hf Hf O Hf Hf Hf O O Hf O Hf O O Hf Hf Hf O Hf O Hf Hf O Hf O O O O O O O O O O O O Hf O O Hf O O Hf Hf O O Na O O Na Na Na Ta Na O Na Ta O O O O O", "tags": "0011110101001001111010101000011110000011100111111000010001011110000010012121122121112112222211121212122112222122222112121111111221211112222112121111111111111111", "positions_angstrom": [[3.792, 8.636, 7.431], [7.759, 6.128, 5.698], [9.691, 1.03, 9.15], [4.854, 9.498, 11.963], [10.453, 8.751, 8.643], [1.306, 8.783, 11.43], [2.529, 9.743, 5.502], [3.926, 5.262, 9.559], [0.84, 8.974, 7.305], [9.707, 7.32, 8.76], [9.82, 1.981, 7.833], [0.315, 0.647, 5.813], [0.948, 8.889, 9.875], [5.934, 2.507, 5.407], [5.158, 8.145, 8.172], [4.772, 0.292, 10.981], [8.085, 3.38, 11.567], [3.185, 1.197, 8.835], [4.448, 1.694, 11.768], [5.305, 6.587, 7.79], [0.803, 1.238, 11.655], [7.894, 6.068, 7.309], [5.126, 5.209, 11.782], [7.062, 10.428, 5.361], [6.546, 3.034, 9.417], [6.581, 5.103, 5.249], [7.075, 1.338, 7.559], [5.059, 8.904, 5.124], [7.426, 7.683, 5.289], [4.986, 8.28, 9.76], [2.749, 8.074, 11.445], [6.048, 0.509, 10.023], [7.44, 4.104, 10.273], [0.003, 4.905, 5.836], [1.467, 10.311, 6.586], [2.9, 5.617, 5.631], [6.392, 8.9, 7.429], [5.436, 4.038, 5.715], [3.768, 4.219, 11.789], [4.845, 6.807, 12.02], [8.519, 1.34, 10.185], [0.161, 3.307, 5.683], [8.515, 2.015, 5.51], [6.357, 5.197, 10.716], [1.378, 10.28, 12.115], [0.564, 1.22, 10.033], [2.943, 2.6, 9.688], [8.389, 1.777, 11.784], [6.107, 1.604, 8.806], [7.073, 1.446, 5.941], [10.377, 5.223, 7.435], [4.625, 1.343, 8.139], [3.629, 8.592, 5.795], [8.668, 4.866, 9.462], [6.535, 8.962, 5.79], [9.963, 1.967, 6.213], [4.356, 5.309, 8.054], [1.903, 2.376, 12.045], [9.2, 5.596, 5.115], [3.295, 2.775, 11.302], [3.424, 0.097, 10.024], [4.336, 8.097, 11.229], [9.436, 10.003, 8.664], [1.372, 5.433, 5.163], [4.016, 4.548, 5.044], [2.956, 5.472, 7.256], [5.168, 4.098, 7.33], [2.117, 0.875, 7.66], [9.922, 1.59, 12.382], [3.246, 7.139, 5.223], [9.157, 5.873, 8.288], [7.38, 1.038, 12.718], [3.981, 7.388, 22.628], [0.097, 3.297, 15.271], [0.483, 10.202, 22.583], [5.56, 9.92, 17.594], [4.392, 3.188, 15.215], [0.483, 3.583, 21.093], [3.983, 8.834, 21.106], [7.221, 3.841, 19.034], [5.735, 4.998, 20.611], [2.367, 4.803, 18.547], [4.029, 6.094, 18.558], [4.07, 6.222, 15.466], [3.982, 3.582, 21.095], [0.23, 7.902, 12.196], [7.39, 3.532, 15.252], [5.735, 10.248, 20.621], [0.482, 4.948, 22.568], [7.48, 10.202, 22.582], [7.485, 4.949, 22.568], [2.233, 4.996, 20.612], [3.931, 3.526, 18.962], [5.79, 7.51, 17.538], [2.24, 10.172, 18.52], [7.48, 2.144, 22.624], [7.86, 6.556, 18.262], [7.48, 7.389, 22.626], [9.281, 8.908, 16.969], [5.732, 6.244, 22.198], [9.254, 10.258, 18.495], [3.98, 2.142, 22.626], [0.483, 8.836, 21.108], [9.107, 4.595, 15.2], [7.444, 2.955, 17.319], [2.233, 2.468, 20.81], [9.233, 7.721, 20.816], [7.482, 8.835, 21.106], [9.231, 10.248, 20.626], [3.747, 7.476, 17.031], [5.732, 7.721, 20.815], [2.232, 10.249, 20.623], [9.232, 6.243, 22.198], [9.231, 1.001, 22.207], [2.232, 6.244, 22.198], [0.443, 8.94, 18.922], [6.063, 5.644, 18.691], [0.482, 2.144, 22.622], [0.213, 2.766, 17.288], [5.732, 0.997, 22.204], [8.378, 8.392, 13.918], [0.47, 7.79, 16.935], [5.717, 4.33, 17.139], [0.705, 0.901, 18.004], [0.64, 3.766, 18.963], [9.145, 4.106, 17.162], [3.579, 0.789, 17.552], [9.231, 2.469, 20.812], [3.986, 10.2, 22.58], [4.455, 9.139, 16.054], [3.983, 4.948, 22.568], [1.744, 6.311, 17.339], [9.517, 6.612, 15.889], [6.0, 1.467, 17.256], [5.536, 4.926, 15.145], [9.233, 4.996, 20.61], [5.73, 2.469, 20.811], [7.481, 3.583, 21.093], [2.233, 7.722, 20.816], [2.246, 3.413, 16.983], [4.206, 2.628, 17.155], [2.232, 0.999, 22.205], [6.936, 9.332, 16.164], [0.482, 7.388, 22.627], [5.915, 8.322, 14.262], [2.121, 8.898, 16.957], [8.853, 1.493, 17.493], [5.905, 2.368, 13.633], [2.24, 4.12, 14.796], [8.2, 0.038, 14.634], [9.879, 7.412, 13.876], [2.558, 9.734, 14.921], [3.988, 9.014, 18.843], [1.78, 4.738, 9.157], [7.669, 7.624, 16.72], [7.026, 6.346, 15.419], [7.419, 9.498, 18.778], [5.768, 4.714, 13.171], [0.782, 8.191, 14.927], [9.655, 5.582, 13.501]]}, "run_times": ["melt and quench of 2 cells with the learned potential PET-MAD, 64 runs (160 atoms): 1,994 to 6,026 s each on 4 vCPUs (AMD EPYC, Intel Xeon).", "r²SCAN relaxation, 127 runs (160 atoms): 106 to 1,113 s each on 16 vCPUs (AMD EPYC, Intel Xeon).", "HSE06 single point, 4 runs (160 atoms): 590 to 739 s each on 16 vCPUs (AMD EPYC, Intel Xeon)."]}